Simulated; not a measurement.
{"series": "Ni on Hf's site in different crystals", "what_changes": "the host, in order of its band gap", "about": "These values are gathered from the members' own records, and the series may have further members that aren't given here. A pair of members is compared in the methods that have both. The methods disagree on it if two put it in opposite orders, each by more than any stated margin, and it's otherwise too close to tell if one is within that margin. Signs are counted likewise. A percentage is null where the mean size is within the margin. Agreement between methods doesn't show that they're right.", "quantities": [{"quantity": "the donor level, at which it stops being positive, in eV below the conduction-band bottom", "methods_and_checks": ["Each member is one guest atom in a supercell at one k-point, corrected for the cell's size, and usually by a larger cell in r²SCAN, which in narrow gaps has four. With VASP its structures were searched for in PBEsol and relaxed in r²SCAN, with rVV10 where that is named. The hybrids HSE06 and DD-RSH-CAM, in our DFT code, start mainly from those and from each other's, and r²SCAN's levels are set against HSE06's band edges, so the three aren't independent. Spin–orbit coupling is left out. Where an element has several sites, members may be on different ones. A value that isn't settled is left out, and the members' own records have further doubts. On 104 measured levels r²SCAN was 14% of the gap off on average, which passed our mark. It missed on 3d metals on a site and in Ge. On 105 measured levels HSE06 was 13% of the gap off on average, which passed our mark. It missed on 3d metals on a site, on interstitials and in Ge. On 98 measured levels DD-RSH-CAM was 16% of the gap off on average, which passed our mark. It missed on 3d metals on a site, on interstitials, in Ge, on single acceptors, on interstitial hydrogen and on 3d metals. The tests of the method as it's run here weren't blind: the calculation, and our rules for which values count, were refined after results on those cases had been seen, though nothing was fitted to them. In earlier blind tests against measurement, all three passed our mark on hydrogen and missed it on single donors, and r²SCAN passed it on 3d metals and missed it on single acceptors. A level in the gap is never negative, so the tally of signs says nothing here."], "members": [{"member": "HfS2 (P-3m1)", "note": "None was found in each method."}, {"member": "HfO2 (P2_1/c)", "note": "It is (+2/0) in r²SCAN. It is (+1/−1) in HSE06.", "r²SCAN": 4.97, "HSE06": 4.67, "DD-RSH-CAM": 5.04}, {"member": "HfO2 (Pca2_1)", "note": "It is (+2/−1) in HSE06. It isn't settled in DD-RSH-CAM.", "r²SCAN": 5.13, "HSE06": 5.07}, {"member": "HfO2 (P4_2/nmc)", "note": "It is (+2/−1) in r²SCAN. It is (+1/−1) in HSE06. It is (+3/−2) in DD-RSH-CAM. At a charge of +5 the larger supercell gave no usable energy for its lowest state.", "r²SCAN": 4.77, "HSE06": 4.72, "DD-RSH-CAM": 5.19}, {"member": "HfSiO4 (I4_1/amd)", "note": "It isn't settled in r²SCAN. It has no larger supercell. It was also given starting structures that our other runs suggested, which other members may have lacked.", "HSE06": 6.32, "DD-RSH-CAM": 7.22}], "agreement": {"margin": 0.05, "all methods": {"on_each_member's_sign": {"agree": 4, "disagree": 0}, "on_each_pair's_order": {"agree": 4, "disagree": 1}}, "r²SCAN against HSE06": {"on_each_member's_sign": {"agree": 3, "disagree": 0}, "on_each_pair's_order": {"agree": 2, "disagree": 0, "too_close_to_tell": 1}, "mean_difference": 0.137, "mean_absolute_difference_as_percent_of_the_mean_size": 2.8, "mean_absolute_difference_in_changes_between_members_as_percent_of_their_mean_size": 62.5}, "DD-RSH-CAM against HSE06": {"on_each_member's_sign": {"agree": 3, "disagree": 0}, "on_each_pair's_order": {"agree": 2, "disagree": 0, "too_close_to_tell": 1}, "mean_difference": 0.58, "mean_absolute_difference_as_percent_of_the_mean_size": 11.1, "mean_absolute_difference_in_changes_between_members_as_percent_of_their_mean_size": 32.1}}}, {"quantity": "the acceptor level, at which it turns negative, in eV above the valence-band top", "methods_and_checks": ["Each member is one guest atom in a supercell at one k-point, corrected for the cell's size, and usually by a larger cell in r²SCAN, which in narrow gaps has four. With VASP its structures were searched for in PBEsol and relaxed in r²SCAN, with rVV10 where that is named. The hybrids HSE06 and DD-RSH-CAM, in our DFT code, start mainly from those and from each other's, and r²SCAN's levels are set against HSE06's band edges, so the three aren't independent. Spin–orbit coupling is left out. Where an element has several sites, members may be on different ones. A value that isn't settled is left out, and the members' own records have further doubts. On 104 measured levels r²SCAN was 14% of the gap off on average, which passed our mark. It missed on 3d metals on a site and in Ge. On 105 measured levels HSE06 was 13% of the gap off on average, which passed our mark. It missed on 3d metals on a site, on interstitials and in Ge. On 98 measured levels DD-RSH-CAM was 16% of the gap off on average, which passed our mark. It missed on 3d metals on a site, on interstitials, in Ge, on single acceptors, on interstitial hydrogen and on 3d metals. The tests of the method as it's run here weren't blind: the calculation, and our rules for which values count, were refined after results on those cases had been seen, though nothing was fitted to them. In earlier blind tests against measurement, all three passed our mark on hydrogen and missed it on single donors, and r²SCAN passed it on 3d metals and missed it on single acceptors. A level in the gap is never negative, so the tally of signs says nothing here."], "members": [{"member": "HfS2 (P-3m1)", "r²SCAN+rVV10": 0.79, "HSE06": 0.5, "DD-RSH-CAM": 0.37}, {"member": "HfO2 (P2_1/c)", "note": "It is (+1/−1) in HSE06.", "r²SCAN": 1.42, "HSE06": 1.05, "DD-RSH-CAM": 1.82}, {"member": "HfO2 (Pca2_1)", "note": "It is (+2/−1) in HSE06. It isn't settled in DD-RSH-CAM.", "r²SCAN": 1.38, "HSE06": 1.02}, {"member": "HfO2 (P4_2/nmc)", "note": "It is (+2/−1) in r²SCAN. It is (+1/−1) in HSE06. It is (+3/−2) in DD-RSH-CAM. At a charge of +5 the larger supercell gave no usable energy for its lowest state.", "r²SCAN": 1.59, "HSE06": 1.62, "DD-RSH-CAM": 2.15}, {"member": "HfSiO4 (I4_1/amd)", "note": "It is (0/−2) in DD-RSH-CAM. It isn't settled in r²SCAN. It has no larger supercell. It was also given starting structures that our other runs suggested, which other members may have lacked.", "HSE06": 1.08, "DD-RSH-CAM": 2.4}], "agreement": {"margin": 0.05, "all methods": {"on_each_member's_sign": {"agree": 5, "disagree": 0}, "on_each_pair's_order": {"agree": 5, "disagree": 1, "too_close_to_tell": 2}}, "DD-RSH-CAM against HSE06": {"on_each_member's_sign": {"agree": 4, "disagree": 0}, "on_each_pair's_order": {"agree": 4, "disagree": 1, "too_close_to_tell": 1}, "mean_difference": 0.622, "mean_absolute_difference_as_percent_of_the_mean_size": 64.7, "mean_absolute_difference_in_changes_between_members_as_percent_of_their_mean_size": 135.4}, "r²SCAN against HSE06": {"on_each_member's_sign": {"agree": 3, "disagree": 0}, "on_each_pair's_order": {"agree": 2, "disagree": 0, "too_close_to_tell": 1}, "mean_difference": 0.233, "mean_absolute_difference_as_percent_of_the_mean_size": 20.6, "mean_absolute_difference_in_changes_between_members_as_percent_of_their_mean_size": 66.7}}}, {"quantity": "formation energy from the elements at 0 K, with the Fermi level in mid-gap, in eV", "methods_and_checks": ["The guest comes from its element at 0 K, and any atom that it replaces returns to its own, so no compound limits their chemical potentials. The Fermi level is in the middle of HSE06's gap, and each method has its own lowest charge there. The elements have r²SCAN's structures and magnetic orders in each method, but for weak moments and moves worth under 0.05 eV, and any change that r²SCAN found in a larger supercell is added in each. Unless it's noted otherwise, the r²SCAN and rev-vdW-DF2 values are VASP's, shifted by our DFT code's difference from it on single points in r²SCAN. The HSE06 value comes from the same code and supercells as its levels, with no dispersion forces. The rev-vdW-DF2 value comes from single points in VASP on r²SCAN's structures and spins, at each charge within 0.5 eV of the lowest in r²SCAN. HSE06's and rev-vdW-DF2's formation energies haven't been checked against measurements."], "members": [{"member": "HfS2 (P-3m1)", "note": "The charge in mid-gap is −1 in r²SCAN+rVV10, −2 in HSE06, 0 in rev-vdW-DF2. HSE06's value rests on elemental Hf and Ni, and a hybrid is poorly suited to a magnetic metal.", "r²SCAN+rVV10": 5.54, "HSE06": 4.95, "rev-vdW-DF2": 5.2}, {"member": "HfO2 (P2_1/c)", "note": "HSE06's value rests on elemental Hf and Ni, and a hybrid is poorly suited to a magnetic metal. The shift of VASP's values is 0.25 eV downwards.", "r²SCAN": 8.4, "HSE06": 7.63, "rev-vdW-DF2": 8.79}, {"member": "HfO2 (Pca2_1)", "note": "HSE06's value rests on elemental Hf and Ni, and a hybrid is poorly suited to a magnetic metal. The shift of VASP's values is 0.23 eV downwards.", "r²SCAN": 7.88, "HSE06": 7.14, "rev-vdW-DF2": 8.3}, {"member": "HfO2 (P4_2/nmc)", "note": "The shift of VASP's values is 0.25 eV downwards. At a charge of +5 the larger supercell gave no usable energy for its lowest state.", "r²SCAN": 7.76, "rev-vdW-DF2": 8.26}, {"member": "HfSiO4 (I4_1/amd)", "note": "HSE06's value rests on elemental Hf and Ni, and a hybrid is poorly suited to a magnetic metal. The shift of VASP's values is 0.26 eV downwards. It has no larger supercell. It was also given starting structures that our other runs suggested, which other members may have lacked.", "r²SCAN": 8.8, "HSE06": 7.93, "rev-vdW-DF2": 9.35}], "agreement": {"margin": 0.1, "all methods": {"on_each_member's_sign": {"agree": 5, "disagree": 0}, "on_each_pair's_order": {"agree": 8, "disagree": 0, "too_close_to_tell": 1}}, "HSE06 against rev-vdW-DF2": {"on_each_member's_sign": {"agree": 4, "disagree": 0}, "on_each_pair's_order": {"agree": 6, "disagree": 0}, "mean_difference": -0.998, "mean_absolute_difference_as_percent_of_the_mean_size": 12.6, "mean_absolute_difference_in_changes_between_members_as_percent_of_their_mean_size": 27.1}, "r²SCAN against rev-vdW-DF2": {"on_each_member's_sign": {"agree": 4, "disagree": 0}, "on_each_pair's_order": {"agree": 5, "disagree": 0, "too_close_to_tell": 1}, "mean_difference": -0.465, "mean_absolute_difference_as_percent_of_the_mean_size": 5.4, "mean_absolute_difference_in_changes_between_members_as_percent_of_their_mean_size": 14.9}}}]}